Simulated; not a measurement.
{"formula": "Cr2MnFe", "space_group": "Pmmm", "property": "plasma frequency and Fermi velocity", "method": {"name": "r²SCAN", "program": "The DFT code and BoltzTraP2 26.3.1", "known_error": "In our tests on 28 metals, its plasma frequencies missed the measured ones by 13% in the median and were mostly too high, most of all in the magnets Fe and FeSn, at 1.7 and 2.6 times the measured."}, "notes": ["BoltzTraP2 interpolated the bands from 644 irreducible k-points. The sums over the Fermi surface are at 300 K, without spin–orbit coupling. The plasma frequency is Drude's, unscreened. All electrons are taken to have one mean free path λ, which isn't calculated. Correlations that make electrons heavier are left out.", "These are the figures of the magnetic order that is given, and can change much with that order.", "The remaining notes are on the crystal's structure and ground state.", "r²SCAN puts the magnetic metals Cr, Fe and Co too low in energy beside many of their compounds, so one that has been made can seem unstable, most of all where that element is among its competing phases.", "r²SCAN can give a metal moments that are too large, or that the real one lacks, and can choose the wrong order.", "r²SCAN's large moments on Cr made several metals' volumes over 5% too large in our tests."], "structure": {"cell": {"a": 2.952, "b": 4.105, "c": 4.08}, "sites": [["Cr", "1a", 0, 0, 0], ["Cr", "1f", 0.5, 0.5, 0], ["Mn", "1d", 0.5, 0, 0.5], ["Fe", "1g", 0, 0.5, 0.5]], "relaxed_in": "r²SCAN", "starting_structure": "a calculated one from the Alexandria database"}, "values": {"plasma_frequency_eV": 3.02, "rms_fermi_velocity_1e5_m_per_s": 2.63, "resistivity_times_mean_free_path_1e-16_ohm_m2": 15.8, "lowest_plasma_frequency_eV": 1.99, "highest_plasma_frequency_eV": 3.47, "resistivity_times_mean_free_path_along_best_axis_1e-16_ohm_m2": 11.9, "resistivity_times_mean_free_path_along_worst_axis_1e-16_ohm_m2": 37.4, "spin_polarisation_of_current_percent": 74}, "ground_state": {"method": "r²SCAN", "program": "dft", "energy_above_hull_meV_per_atom": 152, "magnetic_order": "ferrimagnetic"}, "notes_on_the_results": {"notes": ["The plasma frequency is 3.47 eV along a, 3.39 along c and 1.99 along b, with a root mean square of 3.02.", "The resistivity times λ is 11.9 × 10⁻¹⁶ Ω m² along a, 12.7 along c and 37.4 along b, with a harmonic mean of 15.8.", "The mean plasma frequency is 2.82 eV for the majority spin and 1.09 eV for the minority spin, which add in squares. In these sums the two spins have 0.58 and 0.04 states per eV and atom, with root-mean-square velocities of 2.54 and 3.71 × 10⁵ m/s. With one relaxation time, the current's spin polarisation is 74%, in favour of the majority spin."]}, "run_times": {"this_property": ["r²SCAN single point with band energies, 3 runs (4 atoms, 4,224 k-points, spin-polarised): from 28 s (bands at 644 k-points) to 50 s (bands at 320 k-points) on 16 vCPUs (Intel Xeon), summing to 1.8 min.", "BoltzTraP2, band interpolation and Boltzmann transport, 2 runs (4 atoms, 12 bands): 7 s (246 irreducible k-points) and 8 s (644 irreducible k-points) on 4 vCPUs (Intel Xeon).", "Together these used 30 vCPU-minutes."]}}